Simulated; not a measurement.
{"material": "amorphous Si₂Y₂O₇ on monolayer WSe₂", "family": "amorphous insulators on monolayer channels", "design": {"channel": "WSe2", "host": "Y", "guest": "Si", "share": 0.5, "nitrogen": 0}, "what": "one cell of amorphous Si₂Y₂O₇", "formula": "Y20O70Si20", "method": "Quenched from the melt with the learned potential PET-MAD, which also gave the vibrations, and relaxed with its cell in r²SCAN (our DFT code). The gap with vibrations is from one snapshot, so its difference from the gap at rest is noisy. A gap is at Γ. It passes over one filled level for every 20 anions, and up to as many empty ones that are spread over fewer than ten atoms. The optical permittivity is from r²SCAN in VASP.", "check_against_measurements": {"summary": "This method failed its check, against 20 barriers for holes by photoemission on MoS₂ and WS₂ of one or more layers. A change of insulator was 1.31 eV off (root mean square), where 0.5 was allowed and predicting no change gives 1.28. The values were 1.0 eV off, and the worst, one each of TiO₂ and ZnO, 2.5 eV. Three changes of channel on silica were 0.95 eV off, against 0.57. Six conduction edges by internal photoemission were from 0.4 eV too low to 1.4 eV too high. These figures are from before hydrogen was tethered to the anions in the melt. The channel's gap, which the barrier for electrons subtracts, is unchecked, as are the density, the permittivity and the bonds.", "properties": {}}, "caveats": ["By our own rule, a cell is partly crystallised if its cations' strongest Bragg peak is over half a perfect crystal's. Glassy ones have 0.15 to 0.4 of it, and some lie between.", "The hybrid's gaps of these glasses can miss those of real films by about 2 eV either way. Silica's is 9.9 eV against a measured 8.9 (Afanas'ev and Stesmans, 2000)."], "quench_ps": 13.8, "partly_crystallised": false, "density_g_cm3": 3.729, "optical_permittivity_zz": 2.924, "gap_ev": {"r2scan": 5.014, "hse06": 6.082, "dielectric_dependent_pbe0": 7.728, "dielectric_dependent_pbe0_with_vibrations": 7.37}, "cations": {"Si": {"anions_around": 4.0, "median_bond_angstrom": 1.632}, "Y": {"anions_around": 6.75, "median_bond_angstrom": 2.32}}, "largest_force_left_ev_angstrom": 0.054, "structure_from_learned_potential": {"lattice_angstrom": [[11.538, 0.0, 0.0], [0.0, 11.538, 0.0], [0.0, 0.0, 11.538]], "sites_fractional": [["Si", 0.4166, 0.1232, 0.2357], ["O", 0.3604, 0.955, 0.9621], ["O", 0.175, 0.3738, 0.7836], ["Si", 0.0358, 0.0387, 0.1497], ["O", 0.17, 0.2406, 0.5882], ["O", 0.7506, 0.1433, 0.3793], ["O", 0.6649, 0.1372, 0.7762], ["Y", 0.2353, 0.4901, 0.9127], ["O", 0.4505, 0.9755, 0.5179], ["O", 0.374, 0.9972, 0.2703], ["O", 0.3931, 0.4057, 0.8369], ["O", 0.8886, 0.9991, 0.7214], ["O", 0.7161, 0.2906, 0.2031], ["O", 0.2475, 0.0223, 0.6146], ["Y", 0.6102, 0.0106, 0.444], ["Si", 0.9908, 0.4222, 0.3825], ["Y", 0.6823, 0.8282, 0.1631], ["O", 0.0303, 0.5769, 0.7216], ["Si", 0.4209, 0.5726, 0.4905], ["Y", 0.0387, 0.3914, 0.6617], ["O", 0.9134, 0.2351, 0.678], ["Si", 0.9449, 0.1231, 0.7575], ["Si", 0.9163, 0.4937, 0.9495], ["O", 0.2118, 0.6736, 0.8289], ["Y", 0.6799, 0.6989, 0.416], ["O", 0.0352, 0.2594, 0.0176], ["O", 0.4145, 0.1405, 0.0954], ["O", 0.2892, 0.8267, 0.4842], ["O", 0.6676, 0.1004, 0.9964], ["Y", 0.8296, 0.6126, 0.7479], ["Y", 0.9448, 0.1529, 0.3753], ["O", 0.8863, 0.3382, 0.4434], ["O", 0.4672, 0.2557, 0.6047], ["O", 0.9277, 0.1291, 0.1834], ["Si", 0.4556, 0.7304, 0.6911], ["Si", 0.4757, 0.5979, 0.1194], ["O", 0.5734, 0.2943, 0.3887], ["Y", 0.9669, 0.7826, 0.9994], ["O", 0.2239, 0.3424, 0.091], ["O", 0.0843, 0.1009, 0.7432], ["O", 0.1547, 0.1167, 0.141], ["Y", 0.0422, 0.4109, 0.1426], ["Si", 0.3379, 0.9204, 0.5763], ["O", 0.1782, 0.7326, 0.0544], ["O", 0.8022, 0.7289, 0.5871], ["Si", 0.1347, 0.1078, 0.6086], ["Si", 0.3703, 0.0909, 0.9737], ["Y", 0.7631, 0.9793, 0.8689], ["Y", 0.7369, 0.4889, 0.2036], ["O", 0.8324, 0.8638, 0.289], ["Si", 0.1521, 0.6883, 0.1836], ["O", 0.3776, 0.849, 0.6951], ["O", 0.7233, 0.9292, 0.5672], ["Y", 0.5414, 0.5032, 0.8871], ["Y", 0.3394, 0.7706, 0.9484], ["Si", 0.5448, 0.3314, 0.522], ["O", 0.6386, 0.3115, 0.9154], ["Y", 0.4014, 0.8238, 0.3208], ["O", 0.388, 0.6322, 0.6157], ["O", 0.0576, 0.4965, 0.4781], ["O", 0.7267, 0.5046, 0.4121], ["O", 0.0506, 0.5168, 0.9844], ["O", 0.9253, 0.4875, 0.2773], ["O", 0.5025, 0.4637, 0.5187], ["O", 0.5624, 0.116, 0.2656], ["O", 0.8589, 0.4188, 0.0587], ["O", 0.0665, 0.3177, 0.3217], ["O", 0.0073, 0.7947, 0.4247], ["O", 0.0344, 0.0538, 0.5213], ["O", 0.7938, 0.8613, 0.0161], ["O", 0.8987, 0.4197, 0.8333], ["O", 0.2992, 0.5329, 0.4342], ["Y", 0.1644, 0.6779, 0.4633], ["O", 0.1593, 0.5489, 0.2069], ["O", 0.4375, 0.5152, 0.224], ["Y", 0.8297, 0.221, 0.0457], ["Y", 0.3253, 0.2655, 0.7399], ["O", 0.117, 0.7642, 0.6292], ["O", 0.4791, 0.7406, 0.1392], ["O", 0.0373, 0.9664, 0.2748], ["O", 0.0174, 0.9582, 0.0411], ["O", 0.7266, 0.8133, 0.7802], ["O", 0.4914, 0.6653, 0.4134], ["O", 0.9939, 0.7794, 0.8079], ["O", 0.8499, 0.4684, 0.6149], ["O", 0.5977, 0.8615, 0.3361], ["O", 0.5986, 0.5459, 0.0685], ["O", 0.5772, 0.7558, 0.617], ["Si", 0.6014, 0.176, 0.8952], ["Si", 0.6551, 0.2171, 0.3036], ["O", 0.3612, 0.2359, 0.2936], ["O", 0.8563, 0.6196, 0.9424], ["O", 0.6838, 0.3333, 0.5661], ["O", 0.6782, 0.5052, 0.7661], ["Si", 0.1672, 0.2195, 0.0426], ["O", 0.251, 0.1667, 0.9386], ["Si", 0.7026, 0.8162, 0.645], ["Si", 0.0961, 0.6967, 0.752], ["Y", 0.2989, 0.4084, 0.2759], ["Si", 0.7819, 0.4191, 0.5057], ["O", 0.8831, 0.1422, 0.883], ["O", 0.4757, 0.6906, 0.8223], ["O", 0.7142, 0.6665, 0.2388], ["O", 0.4607, 0.1506, 0.878], ["Si", 0.9683, 0.8405, 0.2981], ["O", 0.227, 0.7431, 0.2867], ["O", 0.3843, 0.5841, 0.0092], ["Y", 0.7509, 0.3247, 0.7515], ["Y", 0.9617, 0.8741, 0.5988], ["O", 0.0144, 0.7419, 0.2008]]}, "structure_after_r2scan": {"lattice_angstrom": [[11.411, 0.194, 0.014], [0.194, 11.368, -0.01], [0.014, -0.01, 11.88]], "sites_fractional": [["Si", 0.4376, 0.1192, 0.2297], ["O", 0.3597, 0.9528, 0.93], ["O", 0.1724, 0.3809, 0.7899], ["Si", 0.0378, 0.0408, 0.1468], ["O", 0.1712, 0.2379, 0.602], ["O", 0.7695, 0.1279, 0.3737], ["O", 0.6642, 0.1436, 0.7826], ["Y", 0.23, 0.4918, 0.9219], ["O", 0.4557, 0.9609, 0.5431], ["O", 0.4029, 0.0121, 0.3091], ["O", 0.391, 0.4052, 0.8537], ["O", 0.8794, 0.003, 0.7167], ["O", 0.7167, 0.2998, 0.2226], ["O", 0.2448, 0.0105, 0.6164], ["Y", 0.589, 0.0169, 0.4413], ["Si", 0.9927, 0.424, 0.3862], ["Y", 0.6833, 0.8406, 0.1667], ["O", 0.0159, 0.5773, 0.7264], ["Si", 0.4252, 0.5644, 0.4768], ["Y", 0.0366, 0.392, 0.6663], ["O", 0.9137, 0.2385, 0.688], ["Si", 0.943, 0.1204, 0.7603], ["Si", 0.9059, 0.4972, 0.9544], ["O", 0.202, 0.6685, 0.8221], ["Y", 0.6857, 0.7088, 0.4186], ["O", 0.0347, 0.2661, 0.0195], ["O", 0.4147, 0.0932, 0.0972], ["O", 0.2899, 0.8198, 0.4814], ["O", 0.6731, 0.1036, 0.9974], ["Y", 0.8177, 0.6157, 0.7518], ["Y", 0.9567, 0.1519, 0.3698], ["O", 0.89, 0.3402, 0.4478], ["O", 0.4651, 0.2709, 0.6176], ["O", 0.931, 0.1377, 0.1794], ["Si", 0.4592, 0.7074, 0.6858], ["Si", 0.4773, 0.6122, 0.1181], ["O", 0.5743, 0.2295, 0.4126], ["Y", 0.9664, 0.7777, 0.9985], ["O", 0.2237, 0.3448, 0.0924], ["O", 0.0827, 0.0897, 0.7433], ["O", 0.1584, 0.1157, 0.138], ["Y", 0.0398, 0.4181, 0.1474], ["Si", 0.3361, 0.9051, 0.5801], ["O", 0.1799, 0.7336, 0.0497], ["O", 0.805, 0.7327, 0.5923], ["Si", 0.134, 0.1034, 0.6135], ["Si", 0.372, 0.0841, 0.9697], ["Y", 0.7651, 0.9768, 0.8713], ["Y", 0.7341, 0.4964, 0.2114], ["O", 0.8342, 0.8825, 0.2738], ["Si", 0.1563, 0.6948, 0.1779], ["O", 0.3643, 0.8194, 0.6904], ["O", 0.7125, 0.9279, 0.5571], ["Y", 0.5417, 0.5021, 0.8979], ["Y", 0.3291, 0.7702, 0.9224], ["Si", 0.5428, 0.318, 0.5188], ["O", 0.6432, 0.3171, 0.9223], ["Y", 0.4039, 0.8202, 0.3202], ["O", 0.4113, 0.5987, 0.6108], ["O", 0.0559, 0.4997, 0.4804], ["O", 0.727, 0.5108, 0.4183], ["O", 0.0404, 0.525, 0.9904], ["O", 0.9259, 0.4918, 0.2839], ["O", 0.4916, 0.4366, 0.4608], ["O", 0.5869, 0.108, 0.2407], ["O", 0.8539, 0.4267, 0.066], ["O", 0.0728, 0.3202, 0.3235], ["O", 0.9979, 0.8032, 0.4169], ["O", 0.0346, 0.0579, 0.5233], ["O", 0.7919, 0.8612, 0.0154], ["O", 0.8881, 0.4182, 0.8441], ["O", 0.2965, 0.5446, 0.4253], ["Y", 0.1562, 0.6824, 0.4557], ["O", 0.163, 0.5532, 0.2008], ["O", 0.4363, 0.5302, 0.2193], ["Y", 0.8324, 0.2262, 0.0408], ["Y", 0.3255, 0.2704, 0.7502], ["O", 0.1031, 0.7579, 0.6246], ["O", 0.4842, 0.7532, 0.1465], ["O", 0.0442, 0.9714, 0.2714], ["O", 0.0175, 0.9556, 0.045], ["O", 0.7143, 0.8222, 0.7745], ["O", 0.4971, 0.6643, 0.4139], ["O", 0.9887, 0.7858, 0.8113], ["O", 0.8439, 0.4667, 0.6208], ["O", 0.5971, 0.8623, 0.3392], ["O", 0.6026, 0.5546, 0.0723], ["O", 0.5787, 0.7451, 0.6175], ["Si", 0.605, 0.1816, 0.9013], ["Si", 0.6692, 0.2023, 0.3053], ["O", 0.3888, 0.2468, 0.2638], ["O", 0.8435, 0.6252, 0.9396], ["O", 0.6796, 0.3385, 0.5622], ["O", 0.6672, 0.5068, 0.7662], ["Si", 0.1678, 0.2221, 0.0452], ["O", 0.253, 0.1687, 0.9438], ["Si", 0.6958, 0.8205, 0.6421], ["Si", 0.0839, 0.6969, 0.7485], ["Y", 0.307, 0.4163, 0.2705], ["Si", 0.7818, 0.4222, 0.5091], ["O", 0.8896, 0.135, 0.8866], ["O", 0.474, 0.6766, 0.8163], ["O", 0.7229, 0.6768, 0.2453], ["O", 0.4636, 0.1579, 0.8902], ["Si", 0.9683, 0.8488, 0.2905], ["O", 0.2268, 0.7519, 0.2796], ["O", 0.3874, 0.5983, 0.0094], ["Y", 0.7447, 0.3282, 0.7495], ["Y", 0.9499, 0.8804, 0.591], ["O", 0.0156, 0.7466, 0.1973]]}, "run_times": ["r²SCAN and HSE06 on the channel in our DFT code, 2 runs (3 to 12 atoms): 24 to 45 s each on 16 vCPUs (AMD EPYC, Intel Xeon).", "melt, quench and vibrations of the glass with PET-MAD, 6 runs (110 atoms): 1,613 to 2,934 s each on 4 vCPUs (AMD EPYC).", "r²SCAN relaxation of the glass in our DFT code, 6 runs (110 atoms): 93 to 789 s each on 16 vCPUs (AMD EPYC, Intel Xeon).", "levels of the glass in our DFT code, once with HSE06 and twice with dielectric-dependent PBE0, 6 runs (110 atoms): 239 to 396 s each on 16 vCPUs (AMD EPYC, Intel Xeon).", "melt and quench of the film with PET-MAD, 16 runs (144 atoms): 1,553 to 2,821 s each on 4 vCPUs (AMD EPYC).", "relaxation of the sheet on the film with PET-MAD and D3, 16 runs (180 atoms): 412 to 850 s each on 4 vCPUs (AMD EPYC).", "r²SCAN+rVV10 relaxation of the stack in our DFT code, 16 runs (180 atoms): 55 to 160 s each on 16 vCPUs (AMD EPYC, Intel Xeon)."]}